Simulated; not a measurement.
{"what": "Modifying a surface, as before an etch: added S, on bare ZrN(100)", "coverage": "2 S atoms in the cell, which is 2.4 per nm², or 1/4 for each (1×1) cell of the unreconstructed face", "series": "The coverage changes, through 1, 2, 4, 6, 8, 12 and 16 in the cell.", "method": "Plane-wave PAW DFT in our DFT code, with a smooth cutoff centred on 570 eV, a shifted 4×4 mesh, a dipole correction, and Gaussian smearing of 0.2 eV, extrapolated to zero. Slabs and gases were relaxed in r²SCAN+rVV10. RPBE and rev-vdW-DF2 are single points on the r²SCAN+rVV10 structures and lattice, and of those only rev-vdW-DF2 has dispersion. The cell keeps the untreated lattice, so a modified layer can be strained. Energies have no zero-point, thermal or spin–orbit terms, and none is a barrier. Each slab's energy had a search for lower electronic states, spin-polarised ones included. Each gas is the lowest of a few shapes, in each functional's own lowest spin, which needn't be the measured ground state.", "starting_surface": "Zr₃₂N₃₂, over 83.8 Å². The slab was cut from the bulk crystal, with 4 atomic layers. The lowest 2 are held at the bulk's places.", "search": "Basin hopping with short anneals, on the learned potentials PET-MAD-XS and PET-MAD-S (1.6), which have no spin, tried 6,995 structures, with the added atoms on the surface, in its bonds and beneath it. The lowest structures on like materials and with other added elements were also tried here, first on a learned potential. The surface's own atoms could move, but none was added or lost. A structure didn't count if a molecule had come off, if two like added atoms had bonded, if one lay among the held atoms, or if it stood over 6 Å above the starting top. DFT calculated 8 of them and relaxed 5, with PET-MAD-S choosing the optimiser's steps. DFT ranked them without spin, apart from the few that had a search for lower states, and then tried 1 of the others again with spin. The lowest in this cell needn't be the real surface's form, nor one that it can reach.", "known_errors": "This surface's values haven't been checked against measurements. On elemental metals, r²SCAN+rVV10 overbound 14 measured adatoms by a mean 12% of their bonds (0.41 eV), and RPBE erred by 5%. Against nine measured enthalpies of reactions among main-group gases, the bare electronic energies were off by a mean 2% (0.16 eV) in r²SCAN+rVV10, 8% in RPBE, 5% in rev-vdW-DF2 and 2% in HSE06. Against four of tungsten's fluorides, which also lack spin–orbit coupling, r²SCAN+rVV10 overbound by a mean 7% (0.9 eV). Removal energies haven't been checked against measurements, and aren't etch rates. They can jump by several eV between coverages, with how well the hole heals. Of about 1,600 whose remaining atoms another calculation also reached, a fifth were over 10% lower with the rest in its lowest known form. RPBE's removal energies can be far below the others'. In one test each on Si, TiN and HfO₂, relaxing the slabs in RPBE at its own volume raised them by 1, 5 and 19% (up to 0.65 eV), which closed under a fifth of that difference. A second search, twice as hard and from another seed, ended over 0.05 eV a cell above or below the first in 3 of 78 plain overlayers, and in 33 of 76 rebuilt layers. Those 33 differed by a median 3% of the mean reaction energy (0.04 eV), and four by over 10%. On the same structures and one k-point, VASP differed from our DFT code by a mean 0.7% in both 173 reaction energies (0.01 eV) and 100 removal energies (0.03 eV).", "lowest_structure_in_r²SCAN+rVV10": "The added atoms lie on the surface, and break none of its back bonds.", "reaction_energies_eV (negative is downhill)": [{"reaction": "1/2 S₂(g) → S(surface)", "mean_from_the_starting_surface": {"r²SCAN+rVV10": -2.53, "RPBE": -1.83, "rev-vdW-DF2": -2.18}, "methods_on_its_sign": "they agree", "mean_from_1_to_2_in_the_cell": {"r²SCAN+rVV10": -2.4, "RPBE": -1.69, "rev-vdW-DF2": -2.07}}, {"reaction": "S(g) → S(surface)", "mean_from_the_starting_surface": {"r²SCAN+rVV10": -4.96, "RPBE": -4.17, "rev-vdW-DF2": -4.64}, "methods_on_its_sign": "they agree"}, {"reaction": "H₂S(g) → S(surface) + H₂(g)", "mean_from_the_starting_surface": {"r²SCAN+rVV10": -1.72, "RPBE": -1.06, "rev-vdW-DF2": -1.41}, "methods_on_its_sign": "they agree"}], "taking_off_an_atom": {"about": "The energy to take one atom of the surface into the gas, alone or with ligands from within 5 Å. PET-MAD-S ranked up to 12 unlike atoms that have enough within that reach, mostly with only their own and the nearest others, and DFT relaxed what the easiest of those left behind. That had no further search, so each value is an upper bound on its reaction's energy in this cell. A lone atom was taken from a modified site. Bonds and moves are net changes, since a like atom can drop into the hole. Only these products were tried.", "from_this_surface": [{"leaves_as": "Zr(g)", "its_unpaired_electrons_in_r²SCAN+rVV10": 4, "energy_eV": {"r²SCAN+rVV10": 8.81, "RPBE": 8.18, "rev-vdW-DF2": 9.44}, "methods_on_the_sign": "they agree", "bonds_cut": {"Zr–N": 5, "Zr–S": 1}, "net_bonds_gained_by_the_rest": {"Zr–S": 1}, "atoms_tried": 1, "largest_move_of_the_rest_Å": 2.96}], "from_the_starting_surface": [{"leaves_as": "Zr(g)", "its_unpaired_electrons_in_r²SCAN+rVV10": 4, "energy_eV": {"r²SCAN+rVV10": 8.88, "RPBE": 8.31, "rev-vdW-DF2": 9.48}, "methods_on_the_sign": "they agree", "bonds_cut": {"Zr–N": 5}, "atoms_tried": 1, "largest_move_of_the_rest_Å": 0.18}]}, "the_modified_layer": {"about": "All in r²SCAN+rVV10, as means over each group. For the surface's own atoms, two numbers are the values before and after the modification. Bonds are judged by distance. A back bond joins two of the starting surface's atoms, other than H and terminal groups, and counts as broken once it's 25% longer or another atom has gone into it. ICOHP (more negative for a stronger covalent bond, and not a bond energy) and the bond order ICOBI come from our DFT code's own, still provisional projection, and compare only between bonds of the same elements. Bader's charges are left out where their basins are in doubt. Löwdin's depend on the projection, and show only trends.", "added_atoms": [{"atoms": "2 S, bonded to 2 Zr", "height_over_those_Å": 2.0, "Bader_charge_e": -1.1, "Löwdin_charge_e": -0.55, "S–Zr": {"length_Å": 2.546, "ICOHP_eV": -4.13, "ICOBI": 0.87}}], "lowest_and_highest_added_atom_over_the_starting_top_Å": [2.12, 2.12], "mean_distance_to_the_nearest_like_added_atom_Å": {"S": 6.47}, "the_surface's_atoms": [{"atoms": "4 Zr, bonded to 1 S of the added atoms", "rise_Å": 0.26, "Bader_charge_e": [1.99, 2.13], "change_of_Löwdin_charge_e": 0.1, "back_bonds_an_atom": {"before": 5.0, "kept": 5.0}, "kept_back_bonds": {"to": "N", "length_Å": [2.268, 2.339], "ICOHP_eV": [-3.69, -3.08], "ICOBI": [0.581, 0.478]}}], "broken_back_bonds_in_the_cell": 0}, "levels_eV": {"work_function_before_and_after": {"r²SCAN+rVV10": [2.29, 4.77], "RPBE": [2.13, 4.6], "rev-vdW-DF2": [2.72, 4.95]}, "its_change": {"r²SCAN+rVV10": 2.49, "RPBE": 2.47, "rev-vdW-DF2": 2.23}}, "other_structures": {"others_that_r²SCAN+rVV10_relaxed_to_within_0.01_to_0.2_eV_a_cell": 3}, "structure": {"about": "Relaxed in r²SCAN+rVV10, in Cartesian Å, and without its 32 deepest atoms.", "cell": [[9.154, 0.0, 0.0], [0.0, 9.154, 0.0], [0.0, 0.0, 26.0]], "added": ["S 1.14 8.01 11.03", "S 5.72 3.43 11.03"], "others": ["Zr 0.03 9.12 9.03", "Zr 4.61 4.55 9.03", "Zr 2.26 6.90 9.03", "Zr 6.84 2.32 9.03", "N 2.30 4.59 8.91", "N 4.56 6.85 8.91", "N 6.88 0.01 8.91", "N 9.14 2.28 8.91", "Zr 9.15 4.59 8.77", "Zr 4.57 0.01 8.77", "Zr 6.87 6.86 8.77", "Zr 2.30 2.28 8.77", "N 4.49 2.20 8.71", "N 9.07 6.78 8.71", "N 2.38 0.09 8.71", "N 6.95 4.66 8.71", "N 2.29 6.87 6.70", "N 4.58 4.58 6.70", "N 6.87 2.29 6.70", "N 9.15 0.00 6.70", "N 4.58 9.15 6.64", "N 0.01 4.57 6.64", "N 2.28 2.30 6.64", "N 6.86 6.87 6.64", "Zr 6.89 0.03 6.57", "Zr 2.31 4.60 6.57", "Zr 9.13 2.26 6.57", "Zr 4.55 6.84 6.57", "Zr 6.84 4.55 6.55", "Zr 0.02 6.89 6.55", "Zr 2.27 9.13 6.55", "Zr 4.60 2.31 6.55"]}, "run_times": ["r²SCAN+rVV10 relaxation of the starting surface in our DFT code, with other functionals' single points (64 atoms): 1,320 s on 16 vCPUs (AMD EPYC).", "r²SCAN+rVV10 relaxations of a gas in our DFT code, with other functionals' single points, 5 runs (1 to 3 atoms): 29 to 671 s each on 8 vCPUs (AMD EPYC, Intel Xeon).", "relaxations with the treatment undone, on the learned potential PET-MAD-S (1.6): 15 s on 32 vCPUs (AMD EPYC 9755).", "r²SCAN+rVV10 relaxations of the surfaces that products leave behind, in our DFT code, with other functionals' single points, 2 runs (63 to 65 atoms): 654 to 677 s each on 32 vCPUs (AMD EPYC, Intel Xeon).", "basin hopping on the learned potentials PET-MAD-XS and PET-MAD-S (1.6), 2 runs (66 atoms): 434 to 728 s each on 16 vCPUs (AMD EPYC, Intel Xeon).", "r²SCAN+rVV10 relaxations of a coverage's candidates in our DFT code, with other functionals' single points, 2 runs (66 atoms): 1,058 to 1,337 s each on 32 vCPUs (AMD EPYC, Intel Xeon 6975P-C).", "relaxations with a learned potential, and not DFT, 2 runs (66 atoms): 1 s each on one shared H100."]}